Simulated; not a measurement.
{"property": "formation energy and charge levels of a defect in a 2D semiconductor or insulator", "host": "monolayer SnSe₂ (1T)", "formula": "SnSe2", "defect": "Pb on a site of Sn", "symbol": "Pb_Sn", "series": ["Atoms on a site of Sn, in monolayer SnSe₂, with what is put in changing", "Monolayers with Pb on the site of a cation, with the host changing"], "method": "Plane-wave PAW DFT in our DFT code, on a free-standing monolayer that repeats only in its plane, with no symmetry and no vibrations. r²SCAN+rVV10 made 62 rough relaxations in a cell of 36 sites at one k-point, from different sites, remade bonds, random moves and net spins, and from the lowest neutral shapes among 120 relaxations in the learned potential PET-MAD and in another. r²SCAN+rVV10 relaxed the lowest few at each charge in the main cell of 108 sites at Γ, and HSE06, which has no dispersion here, relaxed the lowest few of those, and each charge's shape at the next. r²SCAN+rVV10 also tried HSE06's lowest. rev-vdW-DF2 relaxed only r²SCAN+rVV10's lowest, or failing that HSE06's. Each of these three functionals has its own lattice, which is held. Forces were brought under 0.025 eV/Å. The charges from −2 to +2 were tried. The screened hybrid is a single point on HSE06's structure. It is r²SCAN with a share of exact exchange that follows the sheet's calculated screening, from 10% at short range to 100% at long range. Spin–orbit coupling is only in the values that name it, which are single points with any moment along the normal. Each listed charge's lowest state in the main cell was tested by our DFT code's search for lower electronic states. A charged cell is corrected to a lone defect by our own form of the dielectric-slab correction (after Komsa and others, Phys. Rev. X 4, 031044), with r²SCAN+rVV10's static polarisabilities and the far atoms' potentials.", "lab_check_and_known_error": "This kind missed its lab check for levels, sites and ionisation energies, and passed it for the type of doping. The levels were measured by tunnelling in Mo and W dichalcogenides on substrates, while these sheets are free, and are themselves uncertain by 0.1 to 0.35 eV. With spin–orbit shifts added, HSE06's one-electron levels missed 21 measured depths by 0.30 eV on average (14% of the gap, against a mark of 10%), mostly by being shallower, and ordered 87% of clearly different pairs rightly. Its charge transition levels missed 12 by 0.29 eV (15%), the screened hybrid's by 0.27 (14%), and both ordered only 55% rightly. HSE06 had the measured type of doping in 24 of 26 cases, and the site, shape or spin in 10 of 14, some of them measured on thicker crystals, and two hosts' ionisation energies missed by 3% on average. Before doubtful measurements were set aside those were 25 of 29, 10 of 15 and, for three hosts, 6%. No formation energy was checked against a measurement. In r²SCAN+rVV10, and mostly in Mo and W dichalcogenides, a cell about twice as large moved formation energies and levels by 0.02 eV on average (under 1% of the mean energy or gap), though a shallow carrier's can move by 0.2. In that functional VASP repeated 49 formation energies to 0.02 eV on average (0.7% of their mean size), and 99 levels to under 0.01 eV (0.3% of the gap). In 59 cases from across this kind, a search with three times the starts found an HSE06 state that was over 0.1 eV lower (4% of a typical gap) at 10 of 195 charges, by up to 0.85 eV, though at none in a Mo or W dichalcogenide.", "definitions": "A defect counts as named while its guests stay near their sites and no other atom leaves its own by most of a bond. Other defects of the same atoms, such as swaps, weren't searched in full. Charge transition levels are thermodynamic, between the lowest shapes and spins found at each charge, and include the weakly screened energy of charging a sheet in vacuum. Of the band gaps, only the screened hybrid's and G₀W₀'s have that energy too, so a level just beyond another method's edge (a negative depth) can be inside a free sheet's gap. The screened hybrid's depths can be a few tenths of an eV too large, as its gap is mostly wider than G₀W₀'s and lacks spin–orbit coupling. A substrate or a dielectric would narrow the gap, and make donors and acceptors shallower. A carrier spreads over the cell if its mean weight on the outer half of the atoms is over 60% of that on all. A charge that is only such a carrier isn't counted, and a method that doesn't hold a charge has no value for its levels. A defect that is positive at mid-gap acts as a donor, and one that is negative as an acceptor, while a neutral one may still be a deep trap. There two charges are given where a level lies within 0.1 eV, and a neutral defect's spread carrier counts as given up. The screening length is 2π times the in-plane polarisability. One-electron levels are Kohn–Sham eigenvalues above that method's valence band, aligned by the far atoms with no charge correction. They're among the ten bands on either side of the last filled one, less those that spread over the cell. Without spin or spin–orbit coupling each holds two electrons. HSE06's solid reservoirs have r²SCAN+rVV10's cells, which are scaled to its own minimum unless they hold layers, chains or molecules. In a limit that is rich in one of the host's elements, the monolayer sets the other's, and no further compound is considered. A method in which the monolayer is unstable against its elements has no such limits. Heights count from the bent sheet, and nearest atoms are in Å from the defect's middle, with z along the normal. Moments are Hirshfeld's. A small v is a vacancy.", "notes": ["Pb_Sn(+2) is counted, in r²SCAN+rVV10 and the runs that start from it, with another shape. There: One Pb lies 0.21 Å along the normal and 0.12 Å sideways from a site of Sn, with 6 Se at 2.75, 2.77 (×2), 2.83 (×2) and 2.92 Å. Of the host's atoms, these have drawn together: Se–Se from 3.82 to 2.39 Å. Of the host's atoms, these have drawn apart: Se–Sn from 2.71 to 3.75 Å and Se–Sn from 2.71 to 3.94 Å. The sheet bends by 0.2 Å across the cell.", "In the screened hybrid the charge +2 isn't listed as stable, since it's the lowest only at Fermi levels where the perfect sheet itself traps carriers, or within 0.05 eV of those.", "In the screened hybrid the charge -2 is stable over less than 0.15 eV, which is within the method's error."], "host_values": {"lattice_constants_Å": {"HSE06": [3.823], "r²SCAN+rVV10": [3.815], "rev-vdW-DF2": [3.848]}, "bonds_in_HSE06_Å": {"Sn–Se": [2.7]}, "band_gap_eV": {"HSE06": 1.52, "screened hybrid": 2.36, "r²SCAN+rVV10": 1.1, "rev-vdW-DF2": 0.71, "r²SCAN+rVV10 with spin–orbit coupling": 1.08, "G₀W₀ from r²SCAN, on HSE06's structure": 2.19}, "valence_band_from_the_vacuum_eV": {"HSE06": -6.58, "screened hybrid": -7.05, "r²SCAN+rVV10": -6.34, "rev-vdW-DF2": -6.17, "r²SCAN+rVV10 with spin–orbit coupling": -6.29}, "static_screening_length_in_r²SCAN+rVV10_Å": 57.8, "carriers_trapped_by_the_perfect_sheet": {"about": "In the same cells and methods, the sheet with no defect was searched for a pair of holes or of electrons that traps itself, from joined atoms and broken bonds, and in HSE06 for a single carrier, from a few distortions. A positive depth means that they are lower trapped than in the band, and a negative one that the state is metastable. No barrier to trapping was calculated, and none of this was checked against a measurement.", "states": [{"carriers": "two holes", "structure_in_HSE06": "Of the host's atoms, these have drawn together: Se–Se from 3.82 to 2.39 Å. Of the host's atoms, these have drawn apart: Se–Sn from 2.70 to 3.85 Å (×2). The sheet bends by 0.2 Å across the cell.", "transition": "(+2/0)", "above_the_valence_band_eV": {"HSE06": -0.08, "screened hybrid": 0.24, "r²SCAN+rVV10": -0.44}}]}, "formation_energy_eV_per_formula_unit": {"HSE06": -1.22, "r²SCAN+rVV10": -1.11, "rev-vdW-DF2": -0.81}}, "formation_energy_when_neutral_eV": {"from fcc Pb and α-Sn": {"HSE06": 1.15, "r²SCAN+rVV10": 1.08, "rev-vdW-DF2": 1.04}, "on the two limits": "They are lower bounds, since a guest's own compounds with the host's elements may form first, which can raise them by several eV.", "Sn-rich, with Pb from fcc Pb": {"HSE06": 1.15, "r²SCAN+rVV10": 1.08, "rev-vdW-DF2": 1.04}, "Se-rich, with Pb from fcc Pb": {"HSE06": -0.07, "r²SCAN+rVV10": -0.03, "rev-vdW-DF2": 0.23}}, "charge_with_the_Fermi_level_at_mid_gap": {"HSE06": "0", "screened hybrid": "0", "r²SCAN+rVV10": "0", "rev-vdW-DF2": "0"}, "charges_stable_within_the_gap": {"HSE06": [0, -1], "screened hybrid": [0, -1, -2]}, "charge_transition_levels": [{"transition": "(+2/+1)", "caution": "Some of these results are doubtful; see the notes after them.", "from_the_vacuum_eV": {"HSE06": -6.61, "screened hybrid": -6.7, "r²SCAN+rVV10": -6.62, "rev-vdW-DF2": -6.7, "r²SCAN+rVV10 with spin–orbit coupling": -6.58}, "above_the_valence_band_eV": {"HSE06": -0.03, "screened hybrid": 0.35, "r²SCAN+rVV10": -0.28, "rev-vdW-DF2": -0.52, "r²SCAN+rVV10 with spin–orbit coupling": -0.29}, "below_the_conduction_band_eV": {"HSE06": 1.56, "screened hybrid": 2.01, "r²SCAN+rVV10": 1.39, "rev-vdW-DF2": 1.23, "r²SCAN+rVV10 with spin–orbit coupling": 1.36}, "notes_on_the_results": {"caution": ["In HSE06 and the screened hybrid the perfect sheet's own level for trapped holes is deeper than this one or within 0.2 eV of it, so in this step the defect holds them little better, if at all. At the charge +2, r²SCAN+rVV10 has another shape or spin than HSE06, and rev-vdW-DF2 starts from that. At the charge +1 the carrier is lower when spread over the cell in r²SCAN+rVV10, where a higher state that holds it is counted."]}}, {"transition": "(+1/0)", "caution": "Some of these results are doubtful; see the notes after them.", "from_the_vacuum_eV": {"HSE06": -6.59, "screened hybrid": -6.83, "r²SCAN+rVV10": -6.83, "rev-vdW-DF2": -6.47, "r²SCAN+rVV10 with spin–orbit coupling": -6.85}, "above_the_valence_band_eV": {"HSE06": -0.01, "screened hybrid": 0.22, "r²SCAN+rVV10": -0.49, "rev-vdW-DF2": -0.29, "r²SCAN+rVV10 with spin–orbit coupling": -0.55}, "below_the_conduction_band_eV": {"HSE06": 1.54, "screened hybrid": 2.14, "r²SCAN+rVV10": 1.6, "rev-vdW-DF2": 1.01, "r²SCAN+rVV10 with spin–orbit coupling": 1.63}, "notes_on_the_results": {"caution": ["In HSE06 and the screened hybrid the perfect sheet's own level for trapped holes is deeper than this one or within 0.2 eV of it, so in this step the defect holds them little better, if at all. At the charge +1 the carrier is lower when spread over the cell in r²SCAN+rVV10, where a higher state that holds it is counted."]}}, {"transition": "(0/-1)", "from_the_vacuum_eV": {"HSE06": -5.27, "screened hybrid": -5.33, "r²SCAN+rVV10": -5.31, "rev-vdW-DF2": -5.44, "r²SCAN+rVV10 with spin–orbit coupling": -5.27}, "above_the_valence_band_eV": {"HSE06": 1.31, "screened hybrid": 1.72, "r²SCAN+rVV10": 1.03, "rev-vdW-DF2": 0.74, "r²SCAN+rVV10 with spin–orbit coupling": 1.02}, "below_the_conduction_band_eV": {"HSE06": 0.22, "screened hybrid": 0.64, "r²SCAN+rVV10": 0.08, "rev-vdW-DF2": -0.02, "r²SCAN+rVV10 with spin–orbit coupling": 0.05}}, {"transition": "(-1/-2)", "from_the_vacuum_eV": {"HSE06": -4.76, "screened hybrid": -4.77, "r²SCAN+rVV10": -4.75, "rev-vdW-DF2": -4.91, "r²SCAN+rVV10 with spin–orbit coupling": -4.72}, "above_the_valence_band_eV": {"HSE06": 1.82, "screened hybrid": 2.28, "r²SCAN+rVV10": 1.59, "rev-vdW-DF2": 1.27, "r²SCAN+rVV10 with spin–orbit coupling": 1.58}, "below_the_conduction_band_eV": {"HSE06": -0.3, "screened hybrid": 0.08, "r²SCAN+rVV10": -0.48, "rev-vdW-DF2": -0.55, "r²SCAN+rVV10 with spin–orbit coupling": -0.5}}], "agreement_of_the_methods": "HSE06, r²SCAN+rVV10 and rev-vdW-DF2 agree on the sign of the formation energy from the elements, and span 0.11 eV, or 10% of the largest. HSE06, screened hybrid, r²SCAN+rVV10 and rev-vdW-DF2 agree on its charge at mid-gap. From the vacuum, the 4 functionals' (+2/+1) levels span 0.09 eV, or 6% of HSE06's gap. From the vacuum, the 4 functionals' (+1/0) levels span 0.36 eV, or 24% of HSE06's gap. From the vacuum, the 4 functionals' (0/-1) levels span 0.17 eV, or 11% of HSE06's gap. From the vacuum, the 4 functionals' (-1/-2) levels span 0.16 eV, or 11% of HSE06's gap.", "states": [{"charge": 2, "method": "HSE06", "net_spin_μB": 0, "structure": "One Pb lies 0.45 Å along the normal and 0.13 Å sideways from a site of Sn, with 5 Se at 2.68, 2.70, 2.73 (×2) and 2.91 Å. From it, that site's other neighbours are 1 Se at 3.24 Å. Of the host's atoms, these have drawn together: Se–Se from 3.82 to 2.36 Å. Of the host's atoms, these have drawn apart: Se–Sn from 2.70 to 3.88 Å and Se–Sn from 2.70 to 3.97 Å. The sheet bends by 0.3 Å across the cell.", "Bader_charges_e": ["Pb +1.06"], "one_electron_levels_in_the_gap_eV": {"HSE06": ["1.12: empty, 74% on Se, 14% on Pb, 12% on Sn"], "r²SCAN+rVV10 with spin–orbit coupling": ["0.72 (×2): empty"]}, "charge_correction_eV": 2.2, "nearest_atoms": ["Pb 0.00 0.00 -0.60", "Se 1.65 -0.18 1.78", "Se -1.86 -0.95 1.16", "Se 0.05 -2.29 -2.00", "Se 2.11 1.40 -1.53", "Se 0.58 1.92 1.95", "Se -1.97 1.35 -1.91", "Sn -1.94 -3.23 -0.33", "Sn -3.85 0.12 -0.32", "Sn 3.91 0.30 0.24", "Sn 2.06 3.45 0.29", "Sn 1.94 -3.47 -0.41", "Sn -2.09 3.57 -0.34"], "next_states_found": [{"higher_by_eV": {"HSE06": 0.01}, "net_spin_μB": 0, "structure": "One Pb lies 0.22 Å along the normal and 0.14 Å sideways from a site of Sn, with 6 Se at 2.73, 2.75 (×2), 2.83 (×2) and 2.92 Å. Of the host's atoms, these have drawn together: Se–Se from 3.82 to 2.37 Å. Of the host's atoms, these have drawn apart: Se–Sn from 2.70 to 3.79 Å and Se–Sn from 2.70 to 4.00 Å. The sheet bends by 0.2 Å across the cell."}, {"higher_by_eV": {"HSE06": 0.49}, "net_spin_μB": 2, "structure": "One Se lies 0.65 Å outwards and 0.88 Å sideways from a site of Se, with 1 Se at 2.25 Å and 1 Sn at 2.89 Å. From it, that site's other neighbours are 1 Sn at 4.25 Å. One Pb lies 0.48 Å along the normal and 0.14 Å sideways from a site of Sn, with 4 Se at 2.75 (×2) and 2.83 (×2) Å. From it, that site's other neighbours are 1 Se at 3.43 Å. Those two sites are 2.71 Å apart. Of the host's atoms, these have drawn apart: Se–Sn from 2.70 to 4.25 Å. The sheet bends by 0.3 Å across the cell."}]}, {"charge": 1, "method": "HSE06", "net_spin_μB": 1, "structure": "One Pb lies 0.40 Å along the normal and 0.05 Å sideways from a site of Sn, with 6 Se at 2.83 (×3), 2.85 and 3.06 (×2) Å. Of the host's atoms, these have drawn together: Se–Se from 3.82 to 2.36 Å. Of the host's atoms, these have drawn apart: Se–Sn from 2.70 to 3.98 Å (×2). The sheet bends by 0.3 Å across the cell.", "largest_moments_μB": ["Se 0.26", "Se 0.18", "Pb 0.12", "Se 0.10", "Se 0.10"], "Bader_charges_e": ["Pb +0.98"], "one_electron_levels_in_the_gap_eV": {"HSE06": ["0.45: up, filled, 78% on Se, 15% on Pb, 7% on Sn", "0.05: down, filled, 92% on Se, 7% on Sn", "1.08: down, empty, 75% on Se, 13% on Pb, 12% on Sn"], "r²SCAN+rVV10 with spin–orbit coupling": ["0.39: filled", "0.68: empty"]}, "charge_correction_eV": 0.55, "nearest_atoms": ["Pb 0.00 0.00 -0.57", "Se -1.93 -1.12 1.20", "Se 1.82 -0.32 1.88", "Se 0.63 1.73 1.89", "Se -2.09 1.27 -1.99", "Se 0.04 -2.44 -2.01", "Se 2.29 1.33 -1.58", "Sn -1.92 -3.30 -0.34", "Sn -3.82 0.00 -0.34", "Sn 3.92 0.18 0.22", "Sn 2.12 3.31 0.24", "Sn 1.91 -3.54 -0.46", "Sn -2.11 3.43 -0.43"]}, {"charge": 0, "method": "HSE06", "net_spin_μB": 0, "structure": "One Pb lies on a site of Sn, with 6 Se at 2.78 Å.", "Bader_charges_e": ["Pb +1.12"], "one_electron_levels_in_the_gap_eV": {"HSE06": ["1.25: empty, 71% on Se, 18% on Sn, 11% on Pb"], "r²SCAN+rVV10 with spin–orbit coupling": ["0.82 (×2): empty"]}, "nearest_atoms": ["Pb 0.00 0.00 0.00", "Se 0.00 -2.28 -1.59", "Se 0.00 2.28 1.59", "Se 1.98 1.14 -1.59", "Se -1.98 -1.14 1.59", "Se -1.98 1.14 -1.59", "Se 1.97 -1.14 1.59", "Sn 1.92 -3.33 0.01", "Sn 3.84 0.00 0.01", "Sn -1.92 3.33 0.00", "Sn 1.92 3.33 0.00", "Sn -3.84 0.00 0.00", "Sn -1.92 -3.33 0.00"], "next_states_found": [{"higher_by_eV": {"HSE06": 0.56}, "net_spin_μB": 0, "structure": "One Pb lies 0.42 Å along the normal from a site of Sn, with 6 Se at 2.93 (×2), 2.98 (×2) and 3.08 (×2) Å. Of the host's atoms, these have drawn together: Se–Se from 3.82 to 2.36 Å. Of the host's atoms, these have drawn apart: Se–Sn from 2.70 to 3.99 Å (×2). The sheet bends by 0.3 Å across the cell."}]}, {"charge": -1, "method": "HSE06", "net_spin_μB": 1, "structure": "One Pb lies on a site of Sn, with 6 Se at 2.88 Å.", "largest_moments_μB": ["Pb 0.13", "Se 0.10", "Se 0.10", "Se 0.10", "Se 0.10", "Se 0.10", "Se 0.10"], "Bader_charges_e": ["Pb +1.02"], "one_electron_levels_in_the_gap_eV": {"HSE06": ["0.78: up, filled, 74% on Se, 15% on Pb, 11% on Sn", "0.17 (×2): down, filled, 92% on Se, 6% on Sn", "1.22: down, empty, 72% on Se, 17% on Sn, 11% on Pb"], "r²SCAN+rVV10 with spin–orbit coupling": ["0.11: filled", "0.14: filled", "0.67: filled", "0.83: empty"]}, "charge_correction_eV": 0.55, "nearest_atoms": ["Pb 0.00 0.00 -0.01", "Se 0.00 2.38 1.61", "Se 2.06 -1.19 1.61", "Se -2.06 -1.19 1.61", "Se 0.00 -2.38 -1.62", "Se 2.06 1.19 -1.62", "Se -2.06 1.19 -1.62", "Sn -1.91 3.31 0.00", "Sn 3.82 0.00 -0.01", "Sn -3.82 0.00 0.00", "Sn 1.91 -3.31 0.00", "Sn 1.91 3.31 -0.01", "Sn -1.91 -3.31 0.00"]}, {"charge": -2, "method": "HSE06", "net_spin_μB": 0, "structure": "One Pb lies on a site of Sn, with 6 Se at 2.97 Å.", "Bader_charges_e": ["Pb +0.96"], "one_electron_levels_in_the_gap_eV": {"HSE06": ["0.24 (×2): filled, 92% on Se, 6% on Sn", "0.78: filled, 75% on Se, 13% on Pb, 11% on Sn"], "r²SCAN+rVV10 with spin–orbit coupling": ["0.18 (×2): filled", "0.22 (×2): filled", "0.69 (×2): filled"]}, "charge_correction_eV": 2.2, "nearest_atoms": ["Pb 0.00 0.00 0.04", "Se 2.14 1.23 -1.61", "Se 0.00 -2.46 -1.62", "Se -2.13 1.23 -1.62", "Se -2.15 -1.24 1.66", "Se 0.00 2.48 1.67", "Se 2.15 -1.24 1.67", "Sn 3.81 0.00 0.03", "Sn 1.90 3.30 0.02", "Sn -1.90 3.30 0.02", "Sn 1.91 -3.30 0.02", "Sn -1.91 -3.30 0.02", "Sn -3.81 0.00 0.01"]}], "lowest_neutral_shapes_of_the_search": [{"method": "r²SCAN+rVV10, roughly, in the small cell", "above_the_lowest_eV": 0.0, "net_spin_μB": 0, "structure": "One Pb lies on a site of Sn, with 6 Se at 2.79 Å."}, {"method": "r²SCAN+rVV10, roughly, in the small cell", "above_the_lowest_eV": 1.16, "net_spin_μB": 0, "structure": "One Pb lies 0.37 Å along the normal and 0.07 Å sideways from a site of Sn, with 6 Se at 2.92 (×2), 2.94, 2.98, 3.04 and 3.06 Å. Of the host's atoms, these have drawn together: Se–Se from 3.82 to 2.38 Å. Of the host's atoms, these have drawn apart: Se–Sn from 2.71 to 3.92 Å and Se–Sn from 2.71 to 3.97 Å."}], "run_times": ["r²SCAN+rVV10 single point in our DFT code (36 atoms): 18 s on 4 vCPUs (AMD EPYC).", "r²SCAN+rVV10 rough relaxations of the search, up to eight in turn, in our DFT code, 16 runs (36 atoms): 25 to 684 s each on 4 vCPUs (AMD EPYC 9755).", "relaxations with a learned potential, and not DFT (36 atoms): 2 s on one shared H100.", "relaxations with the learned potential PET-MAD, and not DFT (36 atoms): 54 s on 16 vCPUs (Intel Xeon).", "r²SCAN+rVV10 single point in our DFT code, 7 runs (108 atoms): 45 to 176 s each on 16 vCPUs (AMD EPYC, AMD EPYC 9755, Intel Xeon 6975P-C).", "r²SCAN+rVV10 relaxation in our DFT code, 10 runs (108 atoms): 164 to 502 s each on 16 vCPUs (AMD EPYC 9755, Intel Xeon 6975P-C).", "HSE06 single point in our DFT code (108 atoms): 14 s on one H200.", "HSE06 relaxation in our DFT code, 15 runs (108 atoms): 15 to 29 s each on one H100.", "HSE06 search for a lower electronic state in our DFT code, 6 runs (108 atoms): 34 to 47 s each on one H100.", "r²SCAN+rVV10 search for a lower electronic state in our DFT code, 6 runs (108 atoms): 280 to 588 s each on 16 vCPUs (AMD EPYC 9755, Intel Xeon 6975P-C, Intel Xeon Platinum 8488C).", "screened hybrid single point in our DFT code (108 atoms): 36 s on one H200.", "screened hybrid single point with a search for a lower electronic state in our DFT code, 5 runs (108 atoms): 50 to 114 s each on one H100.", "rev-vdW-DF2 single point in our DFT code (108 atoms): 47 s on 16 vCPUs (AMD EPYC).", "rev-vdW-DF2 relaxation with a search for a lower electronic state in our DFT code, 5 runs (108 atoms): 112 to 358 s each on 16 vCPUs (AMD EPYC 9755, Intel Xeon 6975P-C).", "r²SCAN+rVV10 spin–orbit single point in our DFT code (108 atoms): 14 s on one H200.", "r²SCAN+rVV10 spin–orbit single point with a search for a lower electronic state in our DFT code, 5 runs (108 atoms): 14 to 37 s each on one H100."]}